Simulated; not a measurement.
{"material": "A free film of polar orthorhombic (Pca2₁) Hf0.5Zr0.5O2 with (010) faces, 6 layers of cations thick, in a 2×1 cell, at its crystal's own lattice, bare, doped with 1 × (1 Ti for Hf) in the cell", "series": ["A free film of Hf0.5Zr0.5O2, 6 layers of cations thick, with 4 in each, at its crystal's own lattice, doped with 1 × (1 Ti for Hf) in the cell. What changes is the phase and its face.", "A free film of a compound in the phase polar orthorhombic (Pca2₁) with (010) faces, 6 layers of cations thick, in a 2×1 cell, at its crystal's own lattice, bare, doped with 1 × (1 Ti for the host's cation) in the cell. What changes is the compound.", "A free film of polar orthorhombic (Pca2₁) Hf0.5Zr0.5O2 with (010) faces, 6 layers of cations thick, in a 2×1 cell, at its crystal's own lattice, bare, doped with 1 × (a dopant's neutral group) in the cell. What changes is the dopant."], "method": "Plane-wave PAW DFT in VASP 6.6.1, with static nuclei and a 600 eV cutoff, on a neutral periodic film of Zr12Hf11TiO48 with 14 Å of vacuum and a dipole correction. It was cut from the crystal's r²SCAN+rVV10 structure (indexed on a cell of 5.248, 5.039 and 5.061 Å at 90.0°, 90.2° and 90.0°), with a face of 10.123 × 5.248 Å at 90.2°. Hf and Zr fill alternate planes, which cross the film. Energies are on a 1×2 k-mesh that is shifted off Γ. Levels are on a 1×2 one with Γ, which can miss a band's edge, and so are HSE06's energies, as differences from r²SCAN+rVV10's. One-shot HSE06 is HSE06's energy and levels on r²SCAN+rVV10's orbitals, without self-consistency. There is no vibrational energy, substrate or electrode. The cell has 24 cation sites, 4 in each layer, so the dopants aren't dilute. At each depth the learned potential PET-MAD, with an electrostatic term of ours, searched their sites and surroundings, from the undoped film's r²SCAN+rVV10 structure. The dopants stay in the named layers of cations, or for an anion beside them, and anything that only balances their charge may lie about a layer further. The middle is only 2 layers under a face's, so it isn't the bulk. It is both central layers, which dopants may share, so the sign of the vacuum's step there can depend on which the search took. A dopant may also take a Zr's place, and that Zr then takes a nearby Hf's in its layer. r²SCAN+rVV10 relaxed the lowest few, with every atom free and steps from PET-MAD, and the other functionals' values are single points on the lowest that keeps the phase, or failing that the lowest. For the solution energy the undoped film takes up 1 cation of rutile TiO2 and gives off 1 cation of monoclinic HfO2. By our own mark, a doped film keeps its phase if the bonds of the half of its cations that lie furthest from the dopants are, as vectors, within 0.16 Å of the undoped film's on average.", "known_errors": ["r²SCAN+rVV10's segregation energies, against 4 estimated from annealed surfaces (Y in ZrO2 and Al2O3, Ca in MgO and Mg in Al2O3): 143% off on average (our mark is 50%), and 3 are too large in size; 4 of 4 have the right sign. This missed our marks. Their trends across dopants, and the solution energies, are unchecked.", "The crystals' ionisation energies in HSE06, one-shot or self-consistent, against 9 from photoemission on oxides and GaN: 7% off on average (our mark is 10%), and 3 are too large in size; the changes between them are 71% off (mark 50%), and 24 of 27 go the right way. This missed our marks.", "A search with twice the effort, from another seed, found a lower form, by over 0.05 eV a cell, in 3 of 35 of the dopants' depths that keep their phase. The largest gain was 1.05 eV a cell, or 70% of their mean solution energy.", "In PBEsol, Quantum ESPRESSO's energies for each area differ from VASP's by 1.1% on average, in 82 of our bare films.", "On average over the 306 of our bare Hf0.5Zr0.5O2 films that had both, one-shot HSE06 differs from self-consistent HSE06 by 0.2% in the energy for each area, +0.05 eV (+0.6%) in the ionisation energy and +0.13 eV (+2.4%) in the gap.", "A dopant's own empty level may be further off. One-shot gaps are wider than self-consistent ones by 10% in TiO2, 32% in CeO2, and within 5% of them in our other compounds that had both.", "A doped film often has several nearly tied forms, and which is lowest can change the vacuum's step by 1 eV, or as much as its whole size."], "doubts": ["Some of these results are doubtful; see the notes after them."], "thickness_at_the_crystal's_density_nm": 1.51, "segregation_energy_eV_per_Ti": {"about": "The film's energy with the dopants there, over that with them in its middle.", "in the top layer": {"r²SCAN+rVV10": -0.657, "r²SCAN": -0.637, "PBEsol": -0.666, "LDA": -0.767, "one-shot HSE06": -0.723, "methods_agree_on_the_sign": "yes"}, "in the second layer": {"r²SCAN+rVV10": -0.364, "r²SCAN": -0.352, "PBEsol": -0.367, "LDA": -0.456, "one-shot HSE06": -0.454, "methods_agree_on_the_sign": "yes"}}, "about_the_edges": "Against the vacuum beside each face. The film's own edges are its last filled and first empty levels, wherever in the film they lie.", "the_undoped_film's_own_edges_eV": {"r²SCAN+rVV10": {"top": {"ionisation_energy": 8.07, "electron_affinity": 3.9}, "bottom": {"ionisation_energy": 8.07, "electron_affinity": 3.9}, "gap": 4.18}, "one-shot HSE06": {"top": {"ionisation_energy": 8.84, "electron_affinity": 3.45}, "bottom": {"ionisation_energy": 8.84, "electron_affinity": 3.45}, "gap": 5.4}}, "about_the_sites": "Coordinations are Hoppe's effective ones, with their weighted bond lengths, and charges are Bader's.", "with_the_dopants": {"in the top layer": {"search": "PET-MAD relaxed 178 starts, of which 0 left the phase, and r²SCAN+rVV10 relaxed 3. Of PET-MAD's starts, 4 came from the forms that like dopants or hosts take. The others ended +0.04 and +0.14 eV from this one.", "r²SCAN+rVV10_change_in_the_bonds_far_from_them_A": 0.0, "that_change_in_each_layer_from_the_top_A": [0.09, 0.04, 0.01, 0.0, 0.0, 0.0], "solution_energy_eV_per_Ti": {"r²SCAN+rVV10": -0.628, "r²SCAN": -0.62, "PBEsol": -0.605, "LDA": -0.579, "one-shot HSE06": -0.591, "methods_agree_on_the_sign": "yes"}, "change_from_the_undoped_film_in_the_top's_vacuum_over_the_bottom's_eV": {"r²SCAN+rVV10": -0.18, "r²SCAN": -0.18, "PBEsol": -0.17, "LDA": -0.17}, "the_film's_own_edges_eV": {"r²SCAN+rVV10": {"top": {"ionisation_energy": 7.9, "electron_affinity": 3.9}, "bottom": {"ionisation_energy": 8.07, "electron_affinity": 4.08}, "gap": 4.0}, "one-shot HSE06": {"top": {"ionisation_energy": 8.67, "electron_affinity": 3.27}, "bottom": {"ionisation_energy": 8.84, "electron_affinity": 3.45}, "gap": 5.4}}, "r²SCAN+rVV10_sites": [{"what": "Ti", "depth_under_the_top_layer_A": 0.06, "coordination": 3.8, "bond_A": 1.86, "bader_charge_e": 2.24}]}, "in the second layer": {"search": "PET-MAD relaxed 177 starts, of which 0 left the phase, and r²SCAN+rVV10 relaxed 1. Of PET-MAD's starts, 3 came from the forms that like dopants or hosts take.", "r²SCAN+rVV10_change_in_the_bonds_far_from_them_A": 0.02, "that_change_in_each_layer_from_the_top_A": [0.1, 0.15, 0.08, 0.02, 0.01, 0.01], "solution_energy_eV_per_Ti": {"r²SCAN+rVV10": -0.335, "r²SCAN": -0.335, "PBEsol": -0.306, "LDA": -0.268, "one-shot HSE06": -0.323, "methods_agree_on_the_sign": "yes"}, "change_from_the_undoped_film_in_the_top's_vacuum_over_the_bottom's_eV": {"r²SCAN+rVV10": -0.18, "r²SCAN": -0.18, "PBEsol": -0.16, "LDA": -0.17}, "the_film's_own_edges_eV": {"r²SCAN+rVV10": {"top": {"ionisation_energy": 7.9, "electron_affinity": 4.5}, "bottom": {"ionisation_energy": 8.08, "electron_affinity": 4.68}, "gap": 3.4}, "one-shot HSE06": {"top": {"ionisation_energy": 8.67, "electron_affinity": 3.6}, "bottom": {"ionisation_energy": 8.85, "electron_affinity": 3.78}, "gap": 5.07}}, "r²SCAN+rVV10_sites": [{"what": "Ti", "depth_under_the_top_layer_A": 2.57, "coordination": 5.7, "bond_A": 1.953, "bader_charge_e": 2.34}]}, "in the middle": {"search": "PET-MAD relaxed 179 starts, of which 0 left the phase, and r²SCAN+rVV10 relaxed 4. Of PET-MAD's starts, 5 came from the forms that like dopants or hosts take. The others ended +0.19, +0.27 and +0.28 eV from this one.", "r²SCAN+rVV10_change_in_the_bonds_far_from_them_A": 0.13, "that_change_in_each_layer_from_the_top_A": [0.16, 0.31, 0.42, 0.26, 0.06, 0.03], "solution_energy_eV_per_Ti": {"r²SCAN+rVV10": 0.029, "r²SCAN": 0.017, "PBEsol": 0.061, "LDA": 0.188, "one-shot HSE06": 0.132, "methods_agree_on_the_sign": "too close to tell"}, "change_from_the_undoped_film_in_the_top's_vacuum_over_the_bottom's_eV": {"r²SCAN+rVV10": 0.2, "r²SCAN": 0.2, "PBEsol": 0.2, "LDA": 0.2}, "the_film's_own_edges_eV": {"r²SCAN+rVV10": {"top": {"ionisation_energy": 8.12, "electron_affinity": 4.9}, "bottom": {"ionisation_energy": 7.92, "electron_affinity": 4.7}, "gap": 3.22}, "one-shot HSE06": {"top": {"ionisation_energy": 8.89, "electron_affinity": 3.95}, "bottom": {"ionisation_energy": 8.7, "electron_affinity": 3.75}, "gap": 4.94}}, "r²SCAN+rVV10_sites": [{"what": "Ti", "depth_under_the_top_layer_A": 7.69, "coordination": 5.5, "bond_A": 1.962, "bader_charge_e": 2.34}]}}, "r²SCAN+rVV10_structure_with_the_dopants_in_the_top_layer": {"cell_A": [[10.123, 0.0, 0.0], [-0.019, 5.248, 0.0], [0.0, 0.0, 29.0]], "fractional_positions": {"O": "0.7219 0.3641 0.7590; 0.0099 0.3497 0.7530; 0.4883 0.7615 0.7520; 0.2085 0.7469 0.7450; 0.7310 0.8762 0.6956; 0.2385 0.2413 0.6862; 0.4998 0.2425 0.6858; 0.0044 0.7024 0.6735; 0.9849 0.1964 0.6711; 0.7510 0.3681 0.6701; 0.4990 0.7477 0.6612; 0.2514 0.7206 0.6610; 0.3042 0.1011 0.6019; 0.8062 0.1079 0.5997; 0.5481 0.3444 0.5987; 0.0693 0.3066 0.5934; 0.0369 0.7929 0.5820; 0.7942 0.6146 0.5752; 0.5631 0.8597 0.5745; 0.3093 0.6067 0.5721; 0.7496 0.2529 0.5070; 0.2511 0.2437 0.5066; 0.0010 0.2132 0.5065; 0.5016 0.2191 0.5051; 0.0015 0.7185 0.4947; 0.5014 0.7141 0.4932; 0.7509 0.7445 0.4932; 0.2498 0.7521 0.4925; 0.8096 0.1057 0.4275; 0.0634 0.3585 0.4253; 0.2943 0.1147 0.4247; 0.5382 0.2962 0.4180; 0.5683 0.8103 0.4057; 0.0486 0.8421 0.4014; 0.3086 0.6065 0.3996; 0.8031 0.5993 0.3981; 0.9976 0.2431 0.3389; 0.7485 0.2165 0.3379; 0.2522 0.8616 0.3295; 0.4912 0.7120 0.3264; 0.4978 0.2171 0.3264; 0.0013 0.7393 0.3146; 0.7437 0.7372 0.3139; 0.2306 0.3669 0.3056; 0.7143 0.2739 0.2520; 0.9935 0.2603 0.2476; 0.4961 0.8310 0.2417; 0.2133 0.8459 0.2410", "Zr": "0.8491 0.1670 0.7243; 0.3637 0.9229 0.7105; 0.3705 0.4397 0.6335; 0.9097 0.4724 0.6254; 0.3804 0.9518 0.5424; 0.8712 0.9507 0.5407; 0.3717 0.4512 0.4591; 0.8803 0.4516 0.4573; 0.4072 0.9744 0.3740; 0.8716 0.9391 0.3665; 0.8655 0.4211 0.2881; 0.3461 0.6576 0.2742", "Hf": "0.6160 0.5646 0.7148; 0.6315 0.0473 0.6360; 0.1194 0.9933 0.6359; 0.6219 0.5180 0.5413; 0.1306 0.5123 0.5375; 0.6304 0.0130 0.4621; 0.1216 0.0173 0.4586; 0.6191 0.4955 0.3638; 0.1318 0.5429 0.3636; 0.1154 0.0578 0.2855; 0.6164 0.0041 0.2843", "Ti": "0.1190 0.5093 0.7138"}}, "notes_on_the_results": {"doubts": ["PET-MAD hasn't shown that the film with the dopants in the middle returns to its phase with the host's own atoms put back, so its values may include a lasting rearrangement of the host."]}, "run_times": ["a crystal's r²SCAN+rVV10 relaxation in VASP, with steps from PET-MAD, 6 runs (12 to 24 atoms): 246 to 776 s each on 16 vCPUs (AMD EPYC, Intel Xeon).", "a search of the faces with the learned potential PET-MAD, 4 runs (36 to 72 atoms): 166 to 295 s each on 16 vCPUs (AMD EPYC, Intel Xeon).", "a film's r²SCAN+rVV10 relaxation in VASP, with steps from PET-MAD, 13 runs (36 to 72 atoms): 673 to 1,387 s each on 16 vCPUs (AMD EPYC, Intel Xeon).", "a search of the dopants' sites with the learned potential PET-MAD, 6 runs (72 atoms): 84 to 184 s each on 32 vCPUs (AMD EPYC, Intel Xeon).", "a search of the dopants' sites with the learned potential PET-MAD, 9 runs (72 atoms): 14 to 75 s each on 8 vCPUs (AMD EPYC, Intel Xeon).", "a film's single points in VASP, in r²SCAN+rVV10, r²SCAN, PBEsol and the LDA, with Bader's charges by critic2, 4 runs (72 atoms): 1,526 to 2,093 s each on 16 vCPUs (AMD EPYC, Intel Xeon).", "a film's one-shot HSE06 single point in VASP, after one in r²SCAN+rVV10, 4 runs (72 atoms): 689 to 1,528 s each on 16 vCPUs (AMD EPYC, Intel Xeon).", "a crystal's single points in VASP, in r²SCAN+rVV10, r²SCAN, PBEsol and the LDA, with Bader's charges by critic2, 2 runs (6 to 24 atoms): 170 to 301 s each on 8 vCPUs (AMD EPYC).", "a crystal's one-shot HSE06 single point in VASP, after one in r²SCAN+rVV10 (24 atoms): 190 s on 16 vCPUs (AMD EPYC).", "a crystal's r²SCAN+rVV10 relaxation in VASP, with steps from PET-MAD (6 atoms): 218 s on 8 vCPUs (AMD EPYC).", "a crystal's one-shot HSE06 single point in VASP, after one in r²SCAN+rVV10, 2 runs (6 to 12 atoms): 135 to 206 s each on 8 vCPUs (AMD EPYC).", "a crystal's single points in VASP, in r²SCAN+rVV10, r²SCAN, PBEsol and the LDA, with Bader's charges by critic2 (12 atoms): 176 s on 16 vCPUs (AMD EPYC)."]}